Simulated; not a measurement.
{"formula": "La3MnIn3Ge2", "space_group": "P-62m", "property": "orbital make-up of the electronic states", "method": {"name": "r²SCAN, with Löwdin's projections of the states", "program": "our DFT code", "known_error": "In our tests on 61 crystals, our DFT code and VASP agreed within 0.05 eV on a centre and 1 point on a share nine times in ten, but another choice of orbitals often changes a share by 10 to 60% of itself, and typically moves a centre by 0.1 eV, or by 0.3 for an early metal's d and 0.7 for a metal's p."}, "notes": ["Our DFT code projects the states on free atoms' orbitals, made orthogonal by Löwdin's method, and our own script averages over energy, so counts and shares are approximate.", "A shell's centre is the mean energy of the middle 80% of its filled states, over all its element's atoms, and its marks are the means around their 10% and 90% points. Its count includes its share of the bonds, so a formally empty shell has one too.", "Energies are from the Fermi level, and states are counted down to −12 eV, or −17 for La 5d, In 5s, In 5p, Ge 4s and Ge 4p. A shell may have gaps between its marks, so its centre is a mean and needn't be a level. Weight in a distant band can pull a mark far out, and the centre too.", "Densities of states are of both spins, and are converged to about 5%, except beside narrow peaks and in dips. Those at the Fermi level are averaged over about 0.1 eV, so beside a steep edge they take in its tail.", "The rest of the states lies in shells that aren't named, such as most elements' outer s, or in no orbital, as between the atoms. Most metals' empty p shells aren't projected on, so their neighbours' counts and shares take in part of that weight.", "The d shell of La is wide enough to take in part of the neighbours' states, so its weight in the filled states and at the Fermi level can be too high.", "The f shell of La is empty in the free atom, so its count is mixed in from other states, and its weight in the filled states and at the Fermi level depends much on the projection.", "These states are calculated without spin–orbit coupling, which would split In 5p.", "The remaining notes are on the crystal's structure and ground state.", "r²SCAN can give a metal moments that are too large, or that the real one lacks, and can choose the wrong order."], "structure": {"cell": {"a": 7.649, "c": 4.473}, "sites": [["La", "3f", 0.4093, 0, 0], ["Mn", "1a", 0, 0, 0], ["In", "3g", 0.7586, 0, 0.5], ["Ge", "2d", "1/3", "2/3", 0.5]], "relaxed_in": "r²SCAN", "starting_structure": "a calculated one from the Alexandria database"}, "values": {"filled_shells": {"La 5d": {"electrons_per_atom": 2.2, "centre_eV": -2.26, "lower_mark_eV": -6.8, "upper_mark_eV": -0.4}, "La 4f": {"electrons_per_atom": 0.2, "centre_eV": -1.64, "lower_mark_eV": -4.5, "upper_mark_eV": -0.3}, "Mn 3d": {"electrons_per_atom": 5.5, "centre_eV": -3.33, "lower_mark_eV": -4.0, "upper_mark_eV": -1.3}, "In 5s": {"electrons_per_atom": 1.1, "centre_eV": -5.78, "lower_mark_eV": -8.3, "upper_mark_eV": -2.3}, "In 5p": {"electrons_per_atom": 2.1, "centre_eV": -2.73, "lower_mark_eV": -7.1, "upper_mark_eV": -0.9}, "Ge 4s": {"electrons_per_atom": 1.3, "centre_eV": -8.4, "lower_mark_eV": -9.2, "upper_mark_eV": -5.0}, "Ge 4p": {"electrons_per_atom": 2.8, "centre_eV": -2.27, "lower_mark_eV": -5.0, "upper_mark_eV": -1.0}}, "states_at_the_fermi_level_per_eV_per_atom": 0.35, "mean_states_per_eV_per_atom_in_ranges_from_the_fermi_level": {"−1.5 to 0 eV": 0.51, "−0.3 to 0 eV": 0.39, "0 to 0.3 eV": 0.31, "0 to 1.5 eV": 0.8}, "shares_at_the_fermi_level_percent": {"La 5d": 51, "Mn 3d": 15, "In 5p": 13, "Ge 4p": 9, "La 4f": 4, "In 5s": 3, "Ge 4s": 1, "the rest": 5}, "states_at_the_fermi_level_per_eV_per_atom_of_its_element": {"La 5d": 0.54, "La 4f": 0.043, "Mn 3d": 0.47, "In 5s": 0.027, "In 5p": 0.13, "Ge 4s": 0.01, "Ge 4p": 0.13}}, "ground_state": {"method": "r²SCAN", "program": "our DFT code", "energy_above_hull_meV_per_atom": 24, "magnetic_order": "antiferromagnetic"}, "notes_on_the_results": {"notes": ["Within 1.5 eV of the Fermi level the density of states, per eV and atom and averaged over about 0.1 eV, is highest (1.43) at the upper end of that range. Within 1.5 eV of the Fermi level it is lowest (0.28) at +0.25 eV."]}, "run_times": {"this_property": ["Our DFT code, r²SCAN single point with density of states (18 atoms, 144 k-points, 800-point k-mesh for the density of states, spin-polarised): 98 s on 16 vCPUs (AMD EPYC)."]}}